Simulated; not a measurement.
{"formula": "Fe2TiSi", "space_group": "Fm-3m", "property": "point defect", "of": {"defect": "Ge on Si's site"}, "method": {"name": "HSE06 supercell at one k-point, with the atoms held where r²SCAN left them after a search in PBEsol, and corrected for its size", "program": "VASP 6.6.1, with our DFT code for the band gap and the permittivities, and pydefect 0.10.1 for the correction", "known_error": "This sort of defect wasn't checked systematically, but donors' levels deeper than 0.1 eV were 0.3 eV from measured ones on average, and anion vacancies' 0.5 eV."}, "notes": ["VASP then ran HSE06 on one of the defect's structures and on the perfect cell, with the atoms held. Those are the states that were stable in r²SCAN or might become so, and the hybrid hasn't tested any other charge. The valence-band top is the perfect cell's highest level, moved by r²SCAN's step from its k-point to the true top, and the gap of 1.9 eV is HSE06's by our DFT code.", "An electron that might trap itself beside it wasn't sought. Only the nearest neighbours are listed, so longer bonds may be left out.", "HSE06 may make the gap of a non-magnetic compound of Fe far too wide, as it does pyrite's by over 1 eV, so levels may lie nearer one edge or both than is given.", "The remaining notes are on the crystal's structure and ground state.", "In an intermetallic compound, boride, carbide or silicide of a transition metal, the gap in r²SCAN can be too wide as well as too narrow."], "structure": {"cell": {"a": 5.644}, "sites": [["Fe", "8c", 0.25, 0.25, 0.25], ["Ti", "4a", 0, 0, 0], ["Si", "4b", 0.5, 0.5, 0.5]], "relaxed_in": "r²SCAN", "starting_structure": "a calculated one from the Materials Cloud three-dimensional crystals database, as copied in the data set Massive Atomic Diversity"}, "values": {"host_band_gap_eV": 1.93, "stable_charges": [0], "transition_levels": []}, "ground_state": {"method": "r²SCAN", "program": "our DFT code", "energy_above_hull_meV_per_atom": 0, "magnetic_order": "none"}, "notes_on_the_results": {"notes": ["Charges from +2 to −2 were calculated, in a supercell of 64 atoms whose images lie 9.8 Å apart. There, at one mean-value k-point, away from Γ, VASP relaxed 13 defect structures with PBEsol, and then, with r²SCAN, the best at each charge that the defect held. A relaxation stops, often at its first step in the second functional, once it is predicted to gain under 4 meV more in the first or 8 meV in the second, and that gain is counted. One that runs out of steps may have up to 50 meV left. The size correction (after Kumagai and Oba) uses a static permittivity of 49.", "The defect is neutral at every Fermi level, with no level found in the gap. No positive state was found to be stable in the gap. No negative state was found to be stable in the gap.", "Counting from the valence-band top, the study from r²SCAN's energies, in the same gap, has no level in the gap.", "At a charge of 0, it has 8 Fe at 2.47 Å and 6 Ti at 2.83 Å, where Si had 8 Fe at 2.44 Å and 6 Ti at 2.82 Å."]}, "run_times": {"this_property": ["Our DFT code, r²SCAN single point (4 atoms, 6×6×6 k-mesh): 4 s on 4 vCPUs (AMD EPYC).", "Our DFT code, HSE06 single point with band energies (4 atoms, 7×7×7 k-mesh, bands at 1 k-point): 14 s on 16 vCPUs (AMD EPYC).", "Our DFT code, r²SCAN single point with band energies (4 atoms, 432 k-points, bands at 4 k-points): 4 s on 4 vCPUs (AMD EPYC).", "Our DFT code, r²SCAN DFPT Γ-point phonons, permittivity and Born charges with their ground state (4 atoms, 8×8×8 k-mesh, further k-points of its own for the field's response): 17 s on 4 vCPUs (AMD EPYC).", "pydefect, finite-size charge corrections, 11 runs: 2 s each on 4 vCPUs (AMD EPYC), summing to 22 s.", "Its runs, timed or not, include those on the perfect crystal, and the semilocal search for the defect's structures."]}}